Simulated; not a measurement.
{"formula": "CaPd9Bi2", "space_group": "P4/mmm", "property": "relaxed structure and formation energy", "method": {"name": "r²SCAN", "program": "dft", "known_error": "On alloys and other crystals with few anions or none in our tests, it missed measured formation enthalpies by 0.05 eV per atom and volumes by 1.5% on average. Its competing phases and elements may have used any of our builds. Put on one zero, their energies agreed within 0.13 meV per atom in nine of ten, but about one magnetic run in fifty ended in another state."}, "notes": ["A learned potential took the relaxation's first steps, and DFT finished it. No distortion of lower symmetry was looked for, except any that an order of spins or orbitals brings, so the crystal may be unstable against one.", "The values with spin–orbit coupling rest on a further run, with no atom moved. All the others leave it out. In our tests on four compounds of Pb, formation energies lay 0.12 eV per atom below measured enthalpies on average without the coupling, and 0.03 below with it.", "The hull is built from a list of measured and predicted phases of these elements, in the same method. Most of those were relaxed by a learned potential and then loosely by DFT, which in a few left the potential's cell as it was.", "In our tests the cohesive energies of 22 transition metals missed by 0.4 eV per atom on average, and a compound carries its elements' errors in proportion.", "Without spin–orbit coupling, which lowers free atoms of Tl, Pb, Bi and Po, the cohesive energy is too high.", "The states at the Fermi level are averaged over about 0.1 eV.", "A label such as Pd1 counts that element's sites, in the structure's order.", "The formation energy is relative to fcc Ca, fcc Pd (ferromagnetic in r²SCAN, unlike the real metal; the moments lower that metal by about 10 meV per Pd atom) and rhombohedral Bi.", "Our list of phases has no other structure of this formula, so none was compared."], "structure": {"cell": {"a": 4.092, "c": 12.289}, "sites": [["Ca", "1a", 0, 0, 0], ["Pd", "1c", 0.5, 0.5, 0], ["Pd", "2e", 0, 0.5, 0.5], ["Pd", "2h", 0.5, 0.5, 0.3384], ["Pd", "4i", 0, 0.5, 0.1693], ["Bi", "2g", 0, 0, 0.3281]], "relaxed_in": "r²SCAN", "before_relaxation": {"source": "a calculated one from the Alexandria database", "space_group": "P4/mmm", "cell": {"a": 4.127, "c": 12.406}, "sites": [["Ca", "1a", 0, 0, 0], ["Pd", "1c", 0.5, 0.5, 0], ["Pd", "2e", 0, 0.5, 0.5], ["Pd", "2h", 0.5, 0.5, 0.3385], ["Pd", "4i", 0, 0.5, 0.1695], ["Bi", "2g", 0, 0, 0.3284]]}}, "values": {"formation_energy_eV_per_atom": -0.345, "energy_above_hull_meV_per_atom": 13, "cohesive_energy_eV_per_atom": 3.97, "band_gap_eV": 0.0, "states_at_fermi_level_per_eV_per_atom": 0.26, "unenhanced_sommerfeld_coefficient_mJ_per_K2_per_mol_of_atoms": 0.61, "density_g_per_cm3": 11.43, "volume_Å3_per_atom": 17.15, "magnetic_order": "none", "formation_energy_with_spin_orbit_eV_per_atom": -0.305, "band_gap_with_spin_orbit_eV": 0.0, "states_at_fermi_level_with_spin_orbit_per_eV_per_atom": 0.28, "dimensions_of_bonding": 3, "is_polar": false, "nearest_neighbours_Å": {"Pd–Bi": 2.83, "Pd–Pd": 2.85, "Ca–Pd": 2.89}, "neighbours": {"Ca": "12 Pd (4 at 2.89 and 8 at 2.92 Å) [cuboctahedron]", "Pd1": "4 Ca at 2.89 Å and 8 Pd at 2.92 Å [cuboctahedron]", "Pd2": "8 Pd (4 at 2.85 and 4 at 2.89 Å) and 4 Bi at 2.94 Å [cuboctahedron]", "Pd3": "8 Pd (4 at 2.85 and 4 at 2.92 Å) and 4 Bi at 2.90 Å [cuboctahedron]", "Pd4": "2 Bi at 2.83 Å, 8 Pd (4 at 2.89 and 4 at 2.92 Å) and 2 Ca at 2.92 Å", "Bi": "12 Pd (4 at 2.83, 4 at 2.90 and 4 at 2.94 Å) [cuboctahedron]"}, "lowest_mixture_of_other_formulas": [{"formula": "CaPd6Bi", "space_group": "Fm-3m", "share_of_atoms": 0.667, "formation_energy_eV_per_atom": -0.417, "structure_is_from": "our own calculations"}, {"formula": "Pd3Bi", "space_group": "Pmma", "share_of_atoms": 0.333, "formation_energy_eV_per_atom": -0.239, "structure_is_from": "the Materials Project"}], "energy_above_that_mixture_meV_per_atom": 13}, "notes_on_the_results": {"notes": ["The relaxed crystal is itself among the listed phases, one from Alexandria.", "No lower state came from starting with parallel spins."]}, "run_times": {"relaxation_and_ground_state": ["The learned potential PET-MAD, first guess at the structure, which DFT may not use (12 atoms): 14 s on 4 vCPUs (Intel Xeon).", "r²SCAN single point, 5 runs (12 atoms): from 12 s (144 k-points, light settings) to 25 s (432 k-points) on 4 vCPUs (AMD EPYC), summing to 93 s.", "r²SCAN relaxation (12 atoms, 243 k-points, 5 steps): 12 s on 16 vCPUs (AMD EPYC).", "r²SCAN single point with band energies (12 atoms, 256 k-points, bands at 130 k-points): 35 s on 16 vCPUs (AMD EPYC).", "r²SCAN single point with density of states (12 atoms, 147 k-points, 1,176-point k-mesh for the density of states): 12 s on 16 vCPUs (AMD EPYC).", "r²SCAN+SOC single point with density of states (12 atoms, 147 k-points, 1,176-point k-mesh for the density of states): 42 s on 16 vCPUs (AMD EPYC).", "Together these used 34 vCPU-minutes."]}}